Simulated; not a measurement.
{"formula": "La2Zn3Si", "space_group": "Fmmm", "property": "magnetic ground state among collinear orders", "method": {"name": "r²SCAN", "program": "dft", "known_error": "On metals with no moment on V to Ni or in an f shell in our tests, it told rightly whether a magnet has a net moment or is an antiferromagnet in 4 of 7, gave moments to 7 of 18 that have no magnetic order, and made weak magnets' moments several times too large. Its competing phases and elements may have used any of our builds. Put on one zero, their energies agreed within 0.13 meV per atom in nine of ten, but about one magnetic run in fifty ended in another state."}, "notes": ["The moments are spins alone, and a site's is that within a sphere whose radius is about 0.4 of its atom's shortest bond.", "A label such as La1 counts that element's sites, in the structure's order.", "The polarisation is averaged over about 0.1 eV."], "caution": "Some of these results are doubtful; see the notes after them.", "structure": {"cell": {"a": 8.11, "b": 8.834, "c": 15.235}, "sites": [["La", "8f", 0.25, 0.25, 0.25], ["La", "8g", 0.2436, 0, 0], ["Zn", "8i", 0, 0, 0.1689], ["Zn", "16m", 0, 0.2452, 0.4163], ["Si", "8i", 0, 0, 0.3338]], "relaxed_in": "r²SCAN", "starting_structure": "a calculated one from the Alexandria database"}, "values": {"magnetic_order": "ferromagnetic", "kind_of_order_is_decided_in_this_method": true, "net_moment_μB_per_formula_unit": 0.79, "magnetisation_T": 0.067, "site_moments_μB": {"La1": 0.11, "La2": 0.13}, "spin_polarisation_at_fermi_level_percent": 32, "list_of_orders": [{"order": "parallel spins", "energy_meV_per_magnetic_atom": 0}, {"order": "no moments", "energy_meV_per_magnetic_atom": 5.7}]}, "ground_state": {"method": "r²SCAN", "program": "dft", "energy_above_hull_meV_per_atom": 26}, "notes_on_the_results": {"notes": ["By their coarse meshes of k-points, the list's energies can be several meV off.", "DFT often gives a metal weak moments that the real one lacks, so this one's may not be real.", "This is the lowest state found from seven collinear starts. The list's distances and energies, per La, are from rougher runs with fewer k-points, on the structure relaxed from parallel spins. With the full k-points, and relaxed only where that promised a gain, the best other state lies 8.0 meV per La higher."]}}